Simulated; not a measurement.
{"formula": "NiPdCuAu", "space_group": "I-4m2", "property": "relaxed structure and formation energy", "method": {"name": "r²SCAN", "program": "our DFT code", "known_error": "On magnetic metals in our tests, it missed measured formation enthalpies by 0.08 eV per atom and volumes by 2% on average. Its competing phases and elements may have used any of our builds. Put on one zero, their energies agreed within 0.13 meV per atom in nine of ten, but about one magnetic run in fifty ended in another state."}, "notes": ["A learned potential took the relaxation's first steps, and DFT finished it. No distortion of lower symmetry was looked for, except any that an order of spins or orbitals brings, so the crystal may be unstable against one.", "The values with spin–orbit coupling rest on a further run, with no atom moved and the spins started along c. All the others leave it out. In our tests on six compounds, our DFT code and VASP differed by 0.01 eV per atom on average in the coupling's effect on the formation energy.", "The hull is built from a list of measured and predicted phases of these elements, in the same method. Most of those were relaxed by a learned potential and then loosely by DFT, which in a few left the potential's cell as it was.", "In our tests the cohesive energies of 22 transition metals missed by 0.4 eV per atom on average, and a compound carries its elements' errors in proportion.", "The states at the Fermi level are averaged over about 0.1 eV.", "Our list of phases has no other structure of this formula, so none was compared.", "r²SCAN can give a metal moments that are too large, or that the real one lacks, and can choose the wrong order."], "caution": "Some of these results are doubtful; see the notes after them.", "values": {"formation_energy_eV_per_atom": -0.023, "energy_above_hull_meV_per_atom": 80, "cohesive_energy_eV_per_atom": 4.04, "band_gap_eV": 0.0, "states_at_fermi_level_per_eV_per_atom": 0.62, "unenhanced_sommerfeld_coefficient_mJ_per_K2_per_mol_of_atoms": 1.46, "density_g_per_cm3": 12.89, "volume_Å3_per_atom": 13.71, "magnetic_order": "ferromagnetic", "kind_of_order_is_decided_in_this_method": false, "net_moment_μB_per_formula_unit": 1.0, "formation_energy_with_spin_orbit_eV_per_atom": -0.035, "band_gap_with_spin_orbit_eV": 0.0, "states_at_fermi_level_with_spin_orbit_per_eV_per_atom": 0.63, "dimensions_of_bonding": 3, "is_polar": false, "nearest_neighbours_Å": {"Ni–Au": 2.65, "Ni–Pd": 2.65, "Pd–Cu": 2.65}, "neighbours": {"Ni": "4 Pd at 2.65 Å, 4 Au at 2.65 Å and 4 Cu at 2.79 Å [cuboctahedron]", "Pd": "4 Ni at 2.65 Å, 4 Cu at 2.65 Å and 4 Au at 2.79 Å [cuboctahedron]", "Cu": "4 Pd at 2.65 Å, 4 Au at 2.65 Å and 4 Ni at 2.79 Å [cuboctahedron]", "Au": "4 Ni at 2.65 Å, 4 Cu at 2.65 Å and 4 Pd at 2.79 Å [cuboctahedron]"}, "shortest_distances_of_other_pairs_Å": {"Ni–Ni": 3.94, "Pd–Pd": 3.94, "Cu–Cu": 3.94, "Au–Au": 3.94}, "lowest_mixture_of_other_formulas": [{"formula": "Pd3Cu2Au3", "space_group": "Immm", "share_of_atoms": 0.5, "formation_energy_eV_per_atom": -0.138, "structure_is_from": "OQMD"}, {"formula": "PdCu2Au", "space_group": "I4/mmm", "share_of_atoms": 0.25, "formation_energy_eV_per_atom": -0.14, "structure_is_from": "OQMD"}, {"formula": "Ni", "share_of_atoms": 0.25}], "energy_above_that_mixture_meV_per_atom": 80}, "structure": {"cell": {"a": 3.942, "c": 7.061}, "sites": [["Ni", "2a", 0, 0, 0], ["Pd", "2c", 0, 0.5, 0.25], ["Cu", "2b", 0, 0, 0.5], ["Au", "2d", 0, 0.5, 0.75]], "relaxed_in": "r²SCAN", "before_relaxation": {"source": "a calculated one from the Alexandria database", "space_group": "I-4m2", "cell": {"a": 3.974, "c": 7.162}, "sites": [["Ni", "2a", 0, 0, 0], ["Pd", "2c", 0, 0.5, 0.25], ["Cu", "2b", 0, 0, 0.5], ["Au", "2d", 0, 0.5, 0.75]]}}, "notes_on_the_results": {"notes": ["The formation energy is relative to ferromagnetic fcc Ni, fcc Pd (ferromagnetic in r²SCAN, unlike the real metal; the moments lower that metal by about 10 meV per Pd atom), fcc Cu and fcc Au.", "The magnetic order is undecided, since an order that lay near or below parallel spins in rougher runs has no final run on this structure.", "A distortion to a lower symmetry strains the crystal by up to 0.3% and shifts atoms by up to 0.02 Å, which is averaged out in the structure that is given."]}, "run_times": {"relaxation_and_ground_state": ["The learned potential PET-OMat, first guess at the structure, which DFT may not use (4 atoms): 8 s on 4 vCPUs (Intel Xeon).", "Our DFT code, r²SCAN single point, 10 runs: from 5 s (4 atoms, 200 k-points, spin-polarised) to 91 s (16 atoms, 200 k-points, spin-polarised, light settings) on 4 vCPUs, summing to 4.1 min.", "Our DFT code, r²SCAN single point, 9 runs (spin-polarised): from 17 s (8 atoms, 500 k-points, light settings) to 2.8 min (16 atoms, 1,200 k-points) on 16 vCPUs (AMD EPYC), summing to 9.4 min.", "Our DFT code, r²SCAN relaxation (4 atoms, 800 k-points, spin-polarised, 5 steps): 18 s on 4 vCPUs (AMD EPYC).", "Our DFT code, r²SCAN relaxation, 6 runs (spin-polarised): from 24 s (4 atoms, 3,888 k-points, 5 steps) to 3.5 min (16 atoms, 1,200 k-points, 4 steps) on 16 vCPUs (AMD EPYC), summing to 7.5 min.", "Our DFT code, r²SCAN single point with band energies, 2 runs (4 atoms, 3,888 k-points, bands at 528 k-points, spin-polarised): 81 to 96 s each on 16 vCPUs (AMD EPYC).", "Our DFT code, r²SCAN single point with density of states (4 atoms, 2,880 k-points, spin-polarised): 66 s on 16 vCPUs (AMD EPYC).", "Our DFT code, r²SCAN+SOC single point with density of states (4 atoms, 2,880 k-points): 3.8 min on 16 vCPUs (AMD EPYC).", "Together these used 6.9 vCPU-hours."]}}